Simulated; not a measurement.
{"formula": "MnP3O9", "space_group": "Cc", "property": "refractive index and optical absorption", "method": {"name": "r²SCAN+U by independent particles, moved to HSE06's gap, without excitons, local fields, phonons or spin–orbit coupling", "program": "dft", "known_error": "We have no test on magnets, and in our tests on 54 other crystals with direct gaps over 1.2 eV, it missed the refractive index measured below the gap by 3% on average."}, "notes": ["In a magnet one shift for all transitions is crude, and those within an ion's own shell, which colour many such crystals, are missing.", "The onsets share the error of HSE06's gap. In our tests on 44 magnetic insulators of 3d metals, HSE06 missed the measured gap, mostly an edge of absorption, by 0.7 eV on average, and was usually too wide.", "Coordinates of k are in the reciprocal axes of the conventional cell.", "The remaining notes are on the crystal's structure and ground state.", "In our tests on oxides, the gap in r²SCAN with a U missed measured ones by 0.5 eV on average, and was about as often too wide as too narrow.", "r²SCAN+U can choose the wrong magnetic order, or give one to a crystal that really has none."], "caution": "Some of these results are doubtful; see the notes after them.", "structure": {"cell": {"a": 11.381, "b": 6.578, "c": 9.669, "beta": 91.32}, "sites": [["Mn", "4a", 0, 0.0209, 0], ["P", "4a", 0.0581, 0.3148, 0.7482], ["P", "4a", 0.133, 0.2554, 0.235], ["P", "4a", 0.3103, 0.4176, 0.7673], ["O", "4a", 0.0187, 0.2246, 0.614], ["O", "4a", 0.0462, 0.4466, 0.2355], ["O", "4a", 0.114, 0.1259, 0.3566], ["O", "4a", 0.1267, 0.156, 0.0943], ["O", "4a", 0.1954, 0.2801, 0.7721], ["O", "4a", 0.259, 0.3588, 0.2437], ["O", "4a", 0.3644, 0.4035, 0.9105], ["O", "4a", 0.3829, 0.3587, 0.6494], ["O", "4a", 0.493, 0.2475, 0.3742]], "relaxed_in": "r²SCAN+U (U = 1.7 eV on Mn)", "starting_structure": "a calculated one from the Alexandria database"}, "values": {"refractive_index_at_long_wavelengths": 1.6, "electronic_permittivity": 2.56, "refractive_index_at_589_nm": 1.63, "refractive_index_at_589_nm_by_polarisation": {"at 29° from a": 1.58, "along b": 1.61, "at 30° from c": 1.69}, "birefringence_at_long_wavelengths": 0.088, "birefringence_at_589_nm": 0.108, "abbe_number": 30, "onset_of_direct_absorption_at_1_per_μm_eV": 3.51, "onset_above_band_gap_eV": 0.03, "onset_of_direct_absorption_at_10_per_μm_eV": 3.58, "direct_absorption_at_589_nm_per_μm": 0, "efficiency_of_an_ideal_solar_cell_0.5_μm_thick_by_direct_absorption_percent": 0.8}, "ground_state": {"method": "r²SCAN+U", "program": "dft", "energy_above_hull_meV_per_atom": 23, "magnetic_order": "ferromagnetic", "kind_of_order_is_decided_in_this_method": false}, "notes_on_the_results": {"notes": ["Every transition is moved up by 1.65 eV, which makes the least direct gap 3.51 eV, as in HSE06. The band gap in HSE06 is 3.48 eV, and without phonons nothing is absorbed between the two.", "The transition across r²SCAN+U's least direct gap, at the zone-boundary point k = (0.5, 0.5, −0.5), is forbidden or nearly so: its Kane energy 2|p|²/m is under 0.01 eV. No transition at that point up to 3.0 eV higher has a mean Kane energy of 1 eV. But absorption is strong just above that gap, so the transition across the least direct gap doesn't describe the edge.", "Some polarisation reaches 1 per μm at 3.51 eV, but from 3.76 to 4.09 eV none does, and only at 4.18 eV do they all. The first polarisation lies nearly perpendicular to the ab plane and the last at 39° from a, 60° apart. In between, the strongest absorption falls back to 0.00 per μm, at 3.92 eV.", "Up to 11 eV, the mean ε₂, smoothed by 0.1 eV, has 6 peaks, of which the lowest in energy and the most prominent are 0.73 at 4.4 eV, 0.65 at 4.9 eV, 1.0 at 7.0 eV and 1.1 at 10.0 eV.", "A weaker band lies below the main absorption, and the onset at 1 per μm may be either's.", "The remaining notes are on the crystal's structure and ground state.", "The crystal lies 23 meV per atom above another structure of this formula, one from the Materials Project in space group Pccn.", "The magnetic order is undecided, since the lowest states are too close to rank with confidence."]}, "run_times": {"this_property": ["HSE06 single point with band energies (26 atoms, 24 k-points, bands at 4 k-points, spin-polarised): 85 s on 16 vCPUs (Intel Xeon).", "r²SCAN+U single point with independent-particle optics (26 atoms, 128 k-points, 32-point k-mesh for the optics, 176 bands, k·p interpolation between the k-points, spin-polarised): 1.7 min on 16 vCPUs (Intel Xeon).", "r²SCAN+U single point with independent-particle optics (26 atoms, 128 k-points, 1 k-point for the optics, 47 empty bands, spin-polarised): 1.7 min on 16 vCPUs (AMD EPYC).", "Together these used 76 vCPU-minutes."]}}